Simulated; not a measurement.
{"material": "amorphous As₅Se₅₁S₄₄", "nominal_atomic_percent": {"As": 5.0, "S": 44.0, "Se": 51.0}, "how_its_cells_were_made": "A learned potential (a NEP) cooled 6 melts of about 100 atoms (starting temperature 1200 K) at 0.7 K/ps, under 0.3 GPa, and another, PET-MAD, annealed them. VASP, in r²SCAN+rVV10 without spin, then relaxed each glass's atoms and volume at 0 K. The melts were cooled under a load, which was chosen to bring six trial glasses near their measured densities. So fast a quench leaves more disorder than a real glass has, and the composition may really crystallise or unmix.", "cell": "Number 4 of 6. One cell's values scatter about the glass's.", "atoms_in_the_cell": {"As": 6, "S": 44, "Se": 51}, "structure": {"method": "A learned potential's quench, last relaxed in r²SCAN+rVV10 by our DFT code.", "cubic_cell_side_angstrom": 14.341, "positions_angstrom": {"As": [[3.44, 8.44, 0.47], [12.48, 2.82, 14.2], [5.29, 14.03, 12.19], [6.75, 10.75, 7.74], [3.95, 2.55, 12.48], [8.6, 13.14, 3.68]], "S": [[11.83, 12.0, 12.78], [11.81, 12.39, 5.59], [9.83, 11.41, 2.82], [14.34, 5.86, 9.58], [2.33, 4.02, 6.33], [10.23, 3.22, 13.98], [0.64, 12.3, 4.67], [11.17, 5.11, 8.06], [9.89, 5.21, 14.31], [8.17, 6.23, 3.85], [5.56, 8.51, 14.07], [11.33, 13.71, 11.82], [12.83, 4.56, 1.28], [12.07, 8.69, 9.55], [12.63, 9.35, 4.55], [9.8, 11.51, 9.11], [13.34, 11.97, 8.99], [1.22, 6.61, 8.0], [2.36, 3.11, 8.14], [5.31, 1.29, 1.47], [6.99, 0.05, 10.76], [7.7, 6.16, 7.68], [7.77, 7.93, 11.48], [11.99, 6.64, 6.96], [6.09, 13.79, 1.01], [9.66, 14.16, 13.08], [10.02, 1.13, 9.21], [4.83, 1.17, 5.22], [2.4, 11.38, 8.93], [7.5, 3.05, 4.8], [12.48, 12.59, 0.31], [0.75, 5.42, 6.43], [1.9, 14.13, 7.43], [2.99, 5.87, 3.63], [4.29, 10.82, 5.27], [8.48, 11.3, 10.63], [2.54, 9.33, 9.01], [13.13, 12.94, 4.08], [13.58, 9.96, 2.84], [5.25, 11.83, 11.64], [0.28, 4.08, 2.19], [5.47, 3.1, 5.33], [11.01, 1.13, 2.62], [4.36, 4.8, 2.53]], "Se": [[2.28, 7.93, 12.73], [13.1, 9.99, 8.08], [14.33, 2.17, 3.27], [5.87, 5.03, 8.21], [13.7, 7.67, 10.64], [12.97, 3.72, 11.97], [0.31, 12.17, 0.43], [0.34, 8.26, 2.01], [5.24, 0.17, 7.2], [8.83, 8.35, 1.16], [1.91, 14.02, 5.22], [4.51, 8.8, 9.87], [10.96, 7.98, 4.03], [11.78, 1.11, 7.81], [0.78, 1.53, 8.12], [8.82, 10.65, 0.98], [10.73, 14.22, 6.08], [8.34, 1.22, 12.08], [0.68, 6.44, 13.59], [9.27, 4.64, 7.08], [5.43, 5.51, 10.47], [3.23, 0.98, 2.18], [10.75, 6.38, 12.62], [3.5, 0.7, 10.92], [5.8, 8.54, 7.94], [7.04, 7.64, 2.64], [6.03, 3.59, 11.68], [7.89, 4.15, 2.95], [5.9, 6.31, 13.7], [6.34, 12.71, 2.95], [0.56, 2.54, 11.51], [4.01, 7.23, 5.01], [13.38, 7.9, 0.03], [6.55, 10.76, 5.33], [12.01, 6.03, 4.81], [0.77, 11.9, 10.34], [3.45, 10.88, 0.35], [1.47, 13.78, 13.52], [3.69, 9.34, 3.83], [3.32, 11.1, 12.35], [7.49, 13.98, 7.03], [8.96, 9.68, 12.09], [1.68, 1.41, 0.45], [8.96, 0.61, 2.07], [12.96, 2.6, 5.14], [4.04, 5.29, 0.36], [9.07, 10.15, 7.47], [8.37, 1.71, 7.93], [9.27, 6.42, 10.8], [10.9, 2.92, 4.03], [2.38, 4.13, 11.57]]}}, "density": {"method": "The volume that VASP's r²SCAN+rVV10 gave after the learned potential's quench.", "known_error": "It was about 4% under the measured density in 32 chalcogenide glasses and films.", "g_per_cm3": 3.31}, "thermal_conductivity": {"method": "Calculated by the harmonic theory of Allen and Feldman, in r²SCAN+rVV10 without spin, by our plane-wave PAW DFT code. That relaxed the cell's atoms again at its volume, to 0.003 eV/Å, and found its force constants by perturbation theory, at 300 eV and Γ. They were interpolated to 4×4×4 wavevectors, with the long-ranged forces of the Born charges. A mode's diffusivity sums its couplings to the others by the heat flux, and we gave that sum's delta function a Gaussian's standard deviation of 0.43 meV, which is four spacings of the lower half of the modes. The modes have Bose–Einstein statistics, and the structure is frozen at every temperature. Anharmonicity, the long free paths of sound waves, any electrons' heat and a film's interfaces are left out.", "known_error": "It usually reads low, and it failed its check on changes. For about 35 chalcogenide glasses and films at room temperature, it gave a median of about 0.75 of the measured value, and 0.6 to 1.15 for eight in ten. Most bulk selenides read about 0.7, as did Ge₂Sb₂Te₅, the best-measured film, while one laboratory's films and two Te-rich glasses mostly read high. It followed the changes among bulk Ge–Ga–Se glasses, but among like tellurides it did worse than assuming none. Other temperatures are unchecked, and many such glasses soften or crystallise below 600 K.", "at_300_k_w_per_m_k": 0.139, "along_x_y_and_z_at_300_k_w_per_m_k": [0.144, 0.149, 0.122], "by_temperature_w_per_m_k": {"100 K": 0.128, "150 K": 0.134, "200 K": 0.137, "250 K": 0.138, "300 K": 0.139, "400 K": 0.139, "500 K": 0.14, "600 K": 0.14}}, "dielectric_response": {"method": "Perturbation theory in r²SCAN+rVV10 by our DFT code, on one shifted k-point, with the ions' part from the harmonic modes at Γ. One soft mode can dominate that part in a cell.", "known_error": "These weren't checked against measurements, and defect levels in a quenched cell's gap can inflate them. In 99 chalcogenide cells the electronic constant was a median 6% above that of a method in VASP, and the static one 9%.", "electronic_dielectric_constant": 6.06, "static_dielectric_constant": 6.81, "mean_born_charges_e": {"As": 1.67, "S": -0.21, "Se": -0.01}}, "run_times": ["r²SCAN+rVV10 relaxation, perturbation theory with a field and Allen–Feldman sums in our DFT code (101 atoms): 714 s on 16 vCPUs (AMD EPYC)."]}